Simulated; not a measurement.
{"formula": "Mg12InGa3", "space_group": "P4/mmm", "property": "relaxed structure and formation energy", "method": {"name": "r²SCAN", "program": "dft", "known_error": "On alloys and other crystals with few anions or none in our tests, it missed measured formation enthalpies by 0.05 eV per atom and volumes by 1.5% on average. Its competing phases and elements may have used any of our builds. Put on one zero, their energies agreed within 0.13 meV per atom in nine of ten, but about one magnetic run in fifty ended in another state."}, "notes": ["A learned potential took the relaxation's first steps, and DFT finished it. No distortion of lower symmetry was looked for, except any that an order of spins or orbitals brings, so the crystal may be unstable against one.", "The hull is built from a list of measured and predicted phases of these elements, in the same method. Most of those were relaxed by a learned potential and then loosely by DFT, which in a few left the potential's cell as it was.", "The states at the Fermi level are averaged over about 0.1 eV.", "A label such as Mg1 counts that element's sites, in the structure's order.", "The formation energy is relative to hcp Mg, tetragonal In and α-Ga.", "Our list of phases has no other structure of this formula, so none was compared."], "structure": {"cell": {"a": 4.355, "c": 17.389}, "sites": [["Mg", "1a", 0, 0, 0], ["Mg", "1b", 0, 0, 0.5], ["Mg", "2g", 0, 0, 0.2544], ["Mg", "4i", 0, 0.5, 0.1317], ["Mg", "4i", 0, 0.5, 0.3772], ["In", "1c", 0.5, 0.5, 0], ["Ga", "1d", 0.5, 0.5, 0.5], ["Ga", "2h", 0.5, 0.5, 0.2538]], "relaxed_in": "r²SCAN", "before_relaxation": {"source": "a calculated one from the Alexandria database", "space_group": "P4/mmm", "cell": {"a": 4.342, "c": 17.92}, "sites": [["Mg", "1a", 0, 0, 0], ["Mg", "1b", 0, 0, 0.5], ["Mg", "2g", 0, 0, 0.2541], ["Mg", "4i", 0, 0.5, 0.1312], ["Mg", "4i", 0, 0.5, 0.3771], ["In", "1c", 0.5, 0.5, 0], ["Ga", "1d", 0.5, 0.5, 0.5], ["Ga", "2h", 0.5, 0.5, 0.2541]]}}, "values": {"formation_energy_eV_per_atom": -0.086, "energy_above_hull_meV_per_atom": 35, "cohesive_energy_eV_per_atom": 2.05, "band_gap_eV": 0.0, "states_at_fermi_level_per_eV_per_atom": 0.38, "unenhanced_sommerfeld_coefficient_mJ_per_K2_per_mol_of_atoms": 0.89, "density_g_per_cm3": 3.1, "volume_Å3_per_atom": 20.61, "magnetic_order": "none", "dimensions_of_bonding": 3, "is_polar": false, "nearest_neighbours_Å": {"Mg–Ga": 3.04, "Mg–Mg": 3.05, "Mg–In": 3.08}, "neighbours": {"Mg1": "4 In at 3.08 Å and 8 Mg at 3.16 Å [cuboctahedron]", "Mg2, Mg3 and Mg5": "8 Mg at 3.05 to 3.08 Å and 4 Ga at 3.05 to 3.08 Å [cuboctahedron]", "Mg4": "2 Ga at 3.04 Å, 8 Mg (2 at 3.05, 4 at 3.08 and 2 at 3.16 Å) and 2 In at 3.16 Å [cuboctahedron]", "In": "12 Mg (4 at 3.08 and 8 at 3.16 Å) [cuboctahedron]", "Ga1 and Ga2": "12 Mg at 3.04 to 3.08 Å [cuboctahedron]"}, "lowest_mixture_of_other_formulas": [{"formula": "Mg5Ga2", "space_group": "Ibam", "share_of_atoms": 0.656, "formation_energy_eV_per_atom": -0.142, "structure_is_from": "the Materials Project"}, {"formula": "Mg3In", "space_group": "Pm-3m", "share_of_atoms": 0.25, "formation_energy_eV_per_atom": -0.111, "structure_is_from": "the Materials Project"}, {"formula": "Mg", "share_of_atoms": 0.094}], "energy_above_that_mixture_meV_per_atom": 35}, "notes_on_the_results": {"notes": ["The relaxed crystal is itself among the listed phases, one from Alexandria.", "No moments survive from a start with parallel spins."]}, "run_times": {"relaxation_and_ground_state": ["The learned potential PET-MAD, first guess at the structure, which DFT may not use (16 atoms): 13 s on 4 vCPUs (AMD EPYC).", "r²SCAN single point, 3 runs (16 atoms): from 18 s (98 k-points, light settings) to 42 s (32 k-points, spin-polarised) on 4 vCPUs (Intel Xeon), summing to 93 s.", "r²SCAN single point (16 atoms, 676 k-points): 22 s on 16 vCPUs (Intel Xeon).", "r²SCAN relaxation, 2 runs (16 atoms, 5 steps): 14 s (144 k-points) and 35 s (676 k-points) on 16 vCPUs (Intel Xeon).", "r²SCAN single point with band energies (16 atoms, 243 k-points, bands at 100 k-points): 24 s on 16 vCPUs (Intel Xeon).", "Together these used 32 vCPU-minutes."]}}